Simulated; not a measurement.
{"formula": "ScFeRhIr", "space_group": "F-43m", "property": "magnetic ground state among collinear orders", "method": {"name": "r²SCAN", "program": "dft", "known_error": "On metals of V to Ni other than oxides and halides in our tests, it told rightly whether a magnet has a net moment or is an antiferromagnet in 82 of 96, made strong magnets' net moments 14% too large on average, and gave moments to 13 of 22 that have no magnetic order. Its competing phases and elements may have used any of our builds. Put on one zero, their energies agreed within 0.13 meV per atom in nine of ten, but about one magnetic run in fifty ended in another state."}, "notes": ["The moments are spins alone, and a site's is that within a sphere whose radius is about 0.4 of its atom's shortest bond.", "The values with spin–orbit coupling rest on a further run, with no atom moved and the spins started along c. All the others leave it out.", "Moments that are too large can reverse the polarisation's sign, as they do in iron.", "r²SCAN puts the magnetic metals Cr, Fe and Co too low in energy beside many of their compounds, so one that has been made can seem unstable, most of all where that element is among its competing phases.", "In our tests r²SCAN made most magnetic metals' net moments too large, a few by over half. A weak moment can be several times too large, and even a large one may not be real.", "The magnetic orders were compared without spin–orbit coupling, which is strong on Rh, and can change which is lowest."], "caution": "Some of these results are doubtful; see the notes after them.", "structure": {"cell": {"a": 6.21}, "sites": [["Sc", "4a", 0, 0, 0], ["Fe", "4b", 0.5, 0.5, 0.5], ["Rh", "4c", 0.25, 0.25, 0.25], ["Ir", "4d", 0.75, 0.75, 0.75]], "relaxed_in": "r²SCAN", "starting_structure": "a calculated one from the Alexandria database"}, "values": {"magnetic_order": "ferromagnetic", "kind_of_order_is_decided_in_this_method": true, "net_moment_μB_per_formula_unit": 4.7, "magnetisation_T": 0.91, "site_moments_μB": {"Fe": 3.54, "Rh": 0.7, "Ir": 0.62}, "spin_polarisation_at_fermi_level_percent": -40, "with_spin_orbit": {"sizes_of_spin_moments_μB": {"Fe": 3.53, "Rh": 0.7, "Ir": 0.61}, "net_spin_moment_μB_per_formula_unit": 4.68}, "without_it_on_the_same_k_points": {"sizes_of_spin_moments_μB": {"Fe": 3.54, "Rh": 0.7, "Ir": 0.62}, "net_spin_moment_μB_per_formula_unit": 4.69}, "list_of_orders": [{"order": "parallel spins", "energy_meV_per_magnetic_atom": 0}, {"order": "spins opposed in 1/4 of the Fe–Fe pairs at 4.39 Å and half at 6.21 Å", "energy_meV_per_magnetic_atom": 109}, {"order": "spins opposed in 2/3 of the Fe–Fe pairs at 4.39 Å and none at 6.21 Å", "energy_meV_per_magnetic_atom": 136}, {"order": "spins opposed in 2/3 of the Fe–Fe pairs at 4.39 Å and 1/3 at 6.21 Å", "energy_meV_per_magnetic_atom": 163}]}, "ground_state": {"method": "r²SCAN", "program": "dft", "energy_above_hull_meV_per_atom": 76}, "notes_on_the_results": {"notes": ["By their coarse meshes of k-points, the list's energies can be several meV off.", "The polarisation is averaged over about 0.1 eV, and is negative since it favours the minority spin.", "This is the lowest state found from seven collinear starts. The list's distances and energies, per Fe, are from rougher runs with fewer k-points, on the structure relaxed from parallel spins. With the two compared states relaxed and with the full k-points, the best other state of short period (spins opposed in 2/3 of the pairs at 4.39 Å and none at 6.21 Å) lies 133 meV per Fe higher. An order that turns over less often, as with two layers up and two down, or unevenly, as with one spin in four, lies closer to parallel spins, at +109 meV per Fe in the rougher runs, but isn't counted as the best other state. The list leaves out further states, from +179 up."]}}